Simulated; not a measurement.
{"formula": "ZnCrSnS4", "space_group": "Imma", "property": "relaxed structure and formation energy", "method": {"name": "r²SCAN", "program": "dft", "known_error": "On magnetic metals in our tests, it missed measured formation enthalpies by 0.08 eV per atom and volumes by 2% on average. Its competing phases and elements may have used any of our builds. Put on one zero, their energies agreed within 0.13 meV per atom in nine of ten, but about one magnetic run in fifty ended in another state."}, "notes": ["A learned potential took the relaxation's first steps, and DFT finished it. No distortion of lower symmetry was looked for, except any that an order of spins or orbitals brings, so the crystal may be unstable against one.", "The values with spin–orbit coupling rest on a further run, with no atom moved and the spins started along c. All the others leave it out.", "The hull is built from a list of measured and predicted phases of these elements, in the same method. Most of those were relaxed by a learned potential and then loosely by DFT, which in a few left the potential's cell as it was.", "In our tests the cohesive energies of 22 transition metals missed by 0.4 eV per atom on average, and a compound carries its elements' errors in proportion.", "The states at the Fermi level are averaged over about 0.1 eV.", "A label such as S1 counts that element's sites, in the structure's order.", "Our list of phases has no other structure of this formula, so none was compared.", "Without a U, r²SCAN can turn an insulating sulfide or selenide with moments into a metal, as r²SCAN did GaV₄S₈ in our tests, though most such metals had no gap in HSE06 either.", "r²SCAN can give a metal moments that are too large, or that the real one lacks, and can choose the wrong order."], "values": {"formation_energy_eV_per_atom": -0.752, "energy_above_hull_meV_per_atom": 99, "cohesive_energy_eV_per_atom": 3.61, "band_gap_eV": 0.0, "states_at_fermi_level_per_eV_per_atom": 0.4, "unenhanced_sommerfeld_coefficient_mJ_per_K2_per_mol_of_atoms": 0.94, "density_g_per_cm3": 4.33, "volume_Å3_per_atom": 19.97, "magnetic_order": "ferromagnetic", "kind_of_order_is_decided_in_this_method": true, "net_moment_μB_per_formula_unit": 2.73, "formation_energy_with_spin_orbit_eV_per_atom": -0.749, "band_gap_with_spin_orbit_eV": 0.0, "states_at_fermi_level_with_spin_orbit_per_eV_per_atom": 0.39, "dimensions_of_bonding": 3, "is_polar": false, "nearest_neighbours_Å": {"Zn–S": 2.36, "Cr–S": 2.41, "Sn–S": 2.62}, "neighbours": {"Zn": "4 S (2 at 2.36 and 2 at 2.38 Å) [ZnS₄ tetrahedron, angles 99 to 116°]", "Cr": "6 S (2 at 2.41 and 4 at 2.47 Å) [CrS₆ octahedron, angles 85 to 95°]", "Sn": "6 S at 2.62 Å [SnS₆ octahedron, angles 83 to 97°]", "S1": "1 Zn at 2.38 Å, 2 Cr at 2.47 Å and 1 Sn at 2.62 Å", "S2": "1 Zn at 2.36 Å, 1 Cr at 2.41 Å and 2 Sn at 2.62 Å"}, "shortest_distances_of_other_pairs_Å": {"Cr–Cr": 3.65, "Cr–Sn": 3.67, "Sn–Sn": 3.68}, "lowest_mixture_of_other_formulas": [{"formula": "ZnCr2S4", "space_group": "Fd-3m", "share_of_atoms": 0.5, "formation_energy_eV_per_atom": -1.072, "structure_is_from": "the Materials Project"}, {"formula": "Sn2S3", "space_group": "Pnma", "share_of_atoms": 0.357, "formation_energy_eV_per_atom": -0.491, "structure_is_from": "the Materials Project"}, {"formula": "ZnS", "space_group": "F-43m", "share_of_atoms": 0.143, "formation_energy_eV_per_atom": -0.982, "structure_is_from": "the Materials Project"}], "energy_above_that_mixture_meV_per_atom": 99}, "structure": {"cell": {"a": 7.296, "b": 7.351, "c": 10.427}, "sites": [["Zn", "4e", 0, 0.25, 0.628], ["Cr", "4c", 0.25, 0.25, 0.25], ["Sn", "4a", 0, 0, 0], ["S", "8h", 0, 0.0238, 0.2505], ["S", "8i", 0.2459, 0.25, 0.4812]], "relaxed_in": "r²SCAN", "before_relaxation": {"source": "a calculated one from the Alexandria database", "space_group": "Imma", "cell": {"a": 7.304, "b": 7.364, "c": 10.525}, "sites": [["Zn", "4e", 0, 0.25, 0.6257], ["Cr", "4c", 0.25, 0.25, 0.25], ["Sn", "4a", 0, 0, 0], ["S", "8h", 0, 0.0274, 0.25], ["S", "8i", 0.244, 0.25, 0.476]]}}, "notes_on_the_results": {"notes": ["Through its 4 S, Zn shares corners with 6 Cr and 6 Sn. Through its 6 S, Cr shares edges with 2 Cr and 4 Sn, and corners with 6 Zn. Through its 6 S, Sn shares edges with 4 Cr and 2 Sn, and corners with 6 Zn.", "The formation energy is relative to hcp Zn, antiferromagnetic bcc Cr, grey Sn and orthorhombic S₈."]}, "run_times": {"relaxation_and_ground_state": ["The learned potential PET-OMat, first guess at the structure, which DFT may not use (14 atoms): 14 s on 4 vCPUs (AMD EPYC).", "r²SCAN single point, 2 runs (14 atoms): 15 s (180 k-points, light settings) and 17 s (48 k-points, spin-polarised) on 4 vCPUs (AMD EPYC).", "r²SCAN single point, 18 runs (spin-polarised): from 10 s (14 atoms, 192 k-points, light settings) to 87 s (56 atoms, 96 k-points) on 16 vCPUs (AMD EPYC), summing to 7.3 min.", "r²SCAN relaxation, 3 runs (spin-polarised): from 18 s (14 atoms, 5×5×5 k-mesh, 6 steps) to 59 s (56 atoms, 36 k-points, 7 steps) on 16 vCPUs (AMD EPYC), summing to 1.9 min.", "r²SCAN single point with band energies (14 atoms, 384 k-points, bands at 153 k-points, spin-polarised): 28 s on 16 vCPUs (AMD EPYC).", "r²SCAN single point with density of states (14 atoms, 4×4×4 k-mesh, 8×8×8 k-mesh for the density of states, spin-polarised): 17 s on 16 vCPUs (AMD EPYC).", "r²SCAN+SOC single point with density of states (14 atoms, 4×4×4 k-mesh, 8×8×8 k-mesh for the density of states): 41 s on 16 vCPUs (AMD EPYC).", "Together these used 2.9 vCPU-hours."]}}